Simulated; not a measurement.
{"formula": "La8CoPt2", "space_group": "C2/m", "property": "Bader charges", "method": {"name": "r²SCAN, with Bader's analysis of the density", "program": "our DFT code", "known_error": "In our tests on over 100 crystals, our DFT code's and VASP's mean charges of an element differed by 0.01 e in the median, and by about 0.3 e at most, in perchlorates, where our DFT code's match a calculation with all the electrons."}, "notes": ["Sites are numbered by element in the order of the structure's list, and are given only where an element's atoms differ by 0.05 e or more.", "A Bader charge is not an oxidation state: in a salt it's usually smaller, and in an alloy it also counts how the atoms share the space.", "Our own script averages the atoms' charges, and gives any maximum of the density on a bond between two like atoms of a non-metal or metalloid to those atoms.", "Electrons between the atoms, as in an electride, count as an atom's unless the density has a maximum there.", "The values leave out spin–orbit coupling.", "The remaining notes are on the crystal's structure and ground state.", "r²SCAN puts the magnetic metals Cr, Fe and Co too low in energy beside many of their compounds, so one that has been made can seem unstable, most of all where that element is among its competing phases."], "caution": "The crystal's structure or ground state is in some doubt; see the notes after the results.", "values": {"mean_charges_e": {"La": 0.71, "Co": -1.59, "Pt": -2.06}, "charges_of_unlike_sites_e": {"La1": 0.49, "La2": 1.04, "La3": 0.57, "La4": 0.74}, "mean_basin_volumes_Å3": {"La": 32.4, "Co": 25.6, "Pt": 33.8}}, "structure": {"cell": {"a": 19.282, "b": 3.966, "c": 9.25, "beta": 94.01}, "sites": [["La", "4i", 0.0946, 0, 0.5405], ["La", "4i", 0.1561, 0, 0.9763], ["La", "4i", 0.2784, 0, 0.6635], ["La", "4i", 0.4912, 0, 0.8094], ["Co", "2a", 0, 0, 0], ["Pt", "4i", 0.3315, 0, 0.2636]], "relaxed_in": "r²SCAN", "starting_structure": "a calculated one from the Alexandria database"}, "ground_state": {"method": "r²SCAN", "program": "our DFT code", "energy_above_hull_meV_per_atom": 50, "magnetic_order": "ferrimagnetic"}, "notes_on_the_results": {"notes": ["The remaining notes are on the crystal's structure and ground state.", "DFT often gives a metal weak moments that the real one lacks, so this one's may not be real."]}, "run_times": {"this_property": ["Our DFT code, r²SCAN single point with Bader charges, 2 runs (11 atoms, 270 k-points, spin-polarised): 5.3 to 17 min each on 16 vCPUs (AMD EPYC)."]}}